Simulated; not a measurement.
{"formula": "Sc2Fe2C3", "space_group": "C2/m", "property": "plasma frequency and Fermi velocity", "method": {"name": "r²SCAN", "program": "The DFT code and BoltzTraP2 26.3.1", "known_error": "In our tests on 28 metals, its plasma frequencies missed the measured ones by 13% in the median and were mostly too high, most of all in the magnets Fe and FeSn, at 1.7 and 2.6 times the measured."}, "notes": ["BoltzTraP2 interpolated the bands from 10374 irreducible k-points. The sums over the Fermi surface are at 300 K, without spin–orbit coupling. The plasma frequency is Drude's, unscreened. All electrons are taken to have one mean free path λ, which isn't calculated. Correlations that make electrons heavier are left out.", "These are the figures of the magnetic order that is given, and can change much with that order.", "The remaining notes are on the crystal's structure and ground state.", "r²SCAN puts the magnetic metals Cr, Fe and Co too low in energy beside many of their compounds, so one that has been made can seem unstable, most of all where that element is among its competing phases.", "r²SCAN can give a metal moments that are too large, or that the real one lacks, and can choose the wrong order."], "caution": "The crystal's structure or ground state is in some doubt; see the notes after the results.", "structure": {"cell": {"a": 10.084, "b": 3.248, "c": 5.182, "beta": 107.7}, "sites": [["Sc", "4i", 0.3856, 0, 0.6919], ["Fe", "4i", 0.1516, 0, 0.8759], ["C", "2a", 0, 0, 0], ["C", "4i", 0.2837, 0, 0.2418]], "relaxed_in": "r²SCAN", "starting_structure": "a calculated one from the Alexandria database"}, "values": {"plasma_frequency_eV": 1.28, "rms_fermi_velocity_1e5_m_per_s": 1.55, "resistivity_times_mean_free_path_1e-16_ohm_m2": 50.5, "lowest_plasma_frequency_eV": 1.15, "highest_plasma_frequency_eV": 1.39, "resistivity_times_mean_free_path_along_best_axis_1e-16_ohm_m2": 42.6, "resistivity_times_mean_free_path_along_worst_axis_1e-16_ohm_m2": 60.9}, "ground_state": {"method": "r²SCAN", "program": "dft", "energy_above_hull_meV_per_atom": 106, "magnetic_order": "antiferromagnetic"}, "notes_on_the_results": {"notes": ["The plasma frequency is 1.39 eV at 17° from a, 1.31 along b and 1.15 at 17° from the normal to the ab plane, with a root mean square of 1.28. On their own k-mesh, these sums have 0.30 states per eV and atom at the Fermi level.", "The resistivity times λ is 42.6 × 10⁻¹⁶ Ω m² at 2° from [10−1], 51.3 along b and 60.9 at 21° from the normal to the ab plane, with a harmonic mean of 50.5.", "The remaining notes are on the crystal's structure and ground state.", "In its magnetic order, a distortion shifts atoms by up to 0.02 Å, which is averaged out in the structure that is given."]}, "run_times": {"this_property": ["r²SCAN single point with band energies, 47 runs (28 atoms, 384 k-points, spin-polarised): from 46 s (bands at 74 k-points) to 5.1 min (bands at 320 k-points) on 16 vCPUs, summing to 1.9 h.", "BoltzTraP2, band interpolation and Boltzmann transport, 4 runs (28 atoms, 20 bands): from 4 s (475 irreducible k-points) to 10 s (1,337 irreducible k-points) on 4 vCPUs (Intel Xeon), summing to 24 s.", "BoltzTraP2, band interpolation and Boltzmann transport, 2 runs (28 atoms, 20 bands): 55 s (3,789 irreducible k-points) and 6.7 min (10,374 irreducible k-points) on 32 vCPUs (AMD EPYC).", "Together these used 34 vCPU-hours."]}}